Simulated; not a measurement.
{"formula": "CeFe4P12", "space_group": "Im-3", "property": "Seebeck coefficient against doping and temperature", "of": {"carriers": "holes"}, "method": {"name": "Boltzmann equation at a constant relaxation time, on r²SCAN's bands with spin–orbit coupling", "program": "The DFT code and BoltzTraP2 26.3.1", "known_error": "In our tests on 18 doped crystals with gaps under 1 eV in r²SCAN, it missed 76 measured coefficients by 24 μV/K in the median, and nine in ten by under 100."}, "notes": ["BoltzTraP2 interpolated the bands from 29 k-points that symmetry leaves distinct, and misses further points near the edges by about 1 meV.", "The undoped values hang on the gap, and the coefficient above all on the assumption that electrons and holes have the same relaxation time. At 300 K they hold only for a perfect crystal, since a real one's defects can outnumber so few carriers. At 300 K the coefficient can be tens of μV/K off, since the sums count no state over 18 kT from the Fermi level.", "Each mass is that of one parabolic band with as many holes and the same conductivity or Seebeck coefficient. Those are of the holes alone, and count the undoped crystal's own among them.", "While one sign of carrier conducts, the coefficient depends on how the relaxation time changes with energy, and not on its length. The second set of values has scattering in proportion to the density of states, which in doped crystals missed measurements by more, nearly always falling short, and sometimes had the wrong sign.", "The highest power factor is sought among the dopings of 10¹⁷ to 10²¹ per cm³ that give the coefficient the carriers' own sign, and leave the Fermi level within 0.5 eV of the gap.", "Doping only moves the Fermi level in the static crystal's bands, which is crude at 10²¹ per cm³. Phonon drag and polarons are left out, and whether the crystal can be so doped or so heated isn't calculated.", "The remaining notes are on the crystal's structure and ground state.", "r²SCAN leaves the 4f electron of trivalent Ce at the Fermi level, which can make an insulator a metal. A partly filled 4f shell has several states in r²SCAN, and a calculation can end in one that is up to 0.1 eV per atom above the lowest."], "caution": "Some of these results are doubtful; see the notes after them.", "values": {"net_doping_per_cm3": [1e+18, 1e+19, 1e+20, 1e+21], "seebeck_coefficient_microvolt_per_K": {"300 K": [498, 304, 141, 36], "600 K": [423, 381, 222, 69], "900 K": [309, 304, 255, 107]}, "seebeck_coefficient_with_scattering_by_density_of_states_microvolt_per_K": {"300 K": [419, 227, 82, 7], "600 K": [356, 307, 155, 19], "900 K": [248, 242, 190, 46]}, "conductivity_over_relaxation_time_1e18_per_ohm_m_s": {"300 K": [0.033, 0.33, 3.2, 27], "600 K": [0.24, 0.42, 3.0, 23], "900 K": [1.5, 1.6, 3.0, 17]}, "undoped_seebeck_coefficient_microvolt_per_K": {"300 K": 781, "600 K": 427, "900 K": 310}, "undoped_seebeck_coefficient_with_scattering_by_density_of_states_microvolt_per_K": {"300 K": 739, "600 K": 361, "900 K": 248}, "undoped_conductivity_over_relaxation_time_1e18_per_ohm_m_s": {"300 K": 0.00082, "600 K": 0.22, "900 K": 1.5}, "undoped_carriers_of_each_sign_per_cm3": {"300 K": 2.4e+16, "600 K": 7.1e+18, "900 K": 6.1e+19}, "fermi_level_below_the_valence_band_top_eV": {"300 K": [-0.08, -0.02, 0.07, 0.27], "600 K": [-0.12, -0.09, 0.03, 0.25], "900 K": [-0.08, -0.07, -0.02, 0.2]}, "conductivity_mass_in_electron_masses": {"300 K": [0.85, 0.85, 0.87, 1.0], "600 K": [0.91, 0.92, 0.94, 1.2], "900 K": [1.2, 1.2, 1.2, 1.6]}, "seebeck_mass_in_electron_masses": {"300 K": [1.0, 1.1, 1.2, 1.2], "600 K": [1.2, 1.2, 1.3, 1.2], "900 K": [1.3, 1.3, 1.3, 1.3]}, "highest_power_factor_over_relaxation_time_1e10_W_per_m_K2_s": {"300 K": 6.8, "600 K": 18, "900 K": 24}, "doping_at_that_power_factor_per_cm3": {"300 K": 2e+20, "600 K": 3e+20, "900 K": 4e+20}, "seebeck_coefficient_at_that_power_factor_microvolt_per_K": {"300 K": 108, "600 K": 145, "900 K": 171}, "gap_of_these_bands_eV": 0.5}, "structure": {"cell": {"a": 7.761}, "sites": [["Ce", "2a", 0, 0, 0], ["Fe", "8c", 0.25, 0.25, 0.25], ["P", "24g", 0, 0.151, 0.3513]], "relaxed_in": "r²SCAN", "starting_structure": "a calculated one from the Materials Project"}, "ground_state": {"method": "r²SCAN", "program": "dft", "energy_above_hull_meV_per_atom": 0, "magnetic_order": "none"}, "notes_on_the_results": {"notes": ["The undoped crystal's own electrons and holes change the coefficient by 10 μV/K or more up to 10¹⁹ per cm³ at 600 K and up to 10²⁰ at 900 K, and the second set's often at heavier doping and lower temperature too. Those values hang on the gap, and on giving electrons and holes the same relaxation time. r²SCAN usually makes a gap too narrow.", "The bands have a gap of 0.50 eV, against a gap of 0.55 eV without spin–orbit coupling. r²SCAN puts empty f bands too low and filled ones too high, so these results would be unreliable if the narrow f bands of Ce lay near a band edge, which this calculation doesn't tell.", "Within 0.3 eV of their top, the valence bands have maxima at Γ (one valley) and at Γ (one valley, 0.05 eV lower).", "The remaining notes are on the crystal's structure and ground state.", "At its size, the gap in r²SCAN is typically 20 to 40% too narrow, by our tests, and can be under half the real one."]}, "run_times": {"this_property": ["r²SCAN+SOC single point with band energies, 2 runs (17 atoms, 5×5×5 k-mesh): 10 s (bands at 18 k-points) and 31 s (bands at 43 k-points) on 16 vCPUs.", "BoltzTraP2, band interpolation and Boltzmann transport (17 atoms, 20 bands, 29 irreducible k-points): 9 s on 4 vCPUs (AMD EPYC).", "BoltzTraP2, band interpolation and search for valleys (17 atoms, 20 bands, 29 irreducible k-points): 3 s on 4 vCPUs (AMD EPYC).", "Together these used 12 vCPU-minutes."]}}